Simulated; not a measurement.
{"formula": "Nb2Si2O8(SO4)", "space_group": "Cc", "property": "dielectric response", "method": {"name": "r²SCAN perturbation theory, at 0 K", "program": "dft", "known_error": "In our tests against measurements, in r²SCAN, electronic permittivities under 5, in transition metals' compounds, were typically 10% off (4 crystals), and static ones under 20 were 4% off (85, mostly measured at room temperature)."}, "notes": ["The indices and the reflectance, at normal incidence, hold well below the gap and above the vibrations, and the polarisability is by Clausius and Mossotti's relation. A single permittivity is a mean over directions, and the single index and the reflectance follow from the mean electronic permittivity. The principal indices are listed lowest first, and the birefringence is their spread.", "Tensors have x along a and y in the plane of a and b, and a Born tensor is that of the atom at its site's listed position, with a row for each direction of the field. An element's sites are numbered in the structure's order.", "The listed frequencies are harmonic, at Γ and transverse, with each degenerate set given once. Stability away from Γ wasn't calculated.", "The static permittivity is for a cell that keeps its shape, so it leaves out any part from a piezoelectric strain.", "The remaining notes are on the crystal's structure and ground state.", "In a wide-gap oxide of Ti, V, Nb, Ta, Mo or W, the gap in r²SCAN is typically 0 to 15% below the measured edge of absorption, by our tests."], "structure": {"cell": {"a": 15.338, "b": 8.8, "c": 9.1, "beta": 125.23}, "sites": [["Nb", "4a", 0, 0.233, 0], ["Nb", "4a", 0.2248, 0.2521, 0.6648], ["Si", "4a", 0.1117, 0.0326, 0.8315], ["Si", "4a", 0.2487, 0.3897, 0.3346], ["S", "4a", 0.4676, 0.1054, 0.8338], ["O", "4a", 0.0338, 0.1399, 0.8559], ["O", "4a", 0.031, 0.0678, 0.1514], ["O", "4a", 0.0646, 0.3324, 0.4955], ["O", "4a", 0.1374, 0.3239, 0.1627], ["O", "4a", 0.1803, 0.0788, 0.5012], ["O", "4a", 0.1839, 0.1389, 0.7979], ["O", "4a", 0.2534, 0.3614, 0.5148], ["O", "4a", 0.2533, 0.4292, 0.8053], ["O", "4a", 0.3495, 0.3054, 0.3564], ["O", "4a", 0.3775, 0.18, 0.8263], ["O", "4a", 0.4591, 0.0585, 0.3513], ["O", "4a", 0.4604, 0.1354, 0.6701]], "relaxed_in": "r²SCAN", "starting_structure": "a calculated one from the Materials Project"}, "values": {"static_permittivity": 9.41, "electronic_permittivity": 3.17, "ionic_permittivity": 6.24, "refractive_index": 1.78, "principal_refractive_indices": [1.756, 1.791, 1.795], "birefringence": 0.039, "reflectance_below_the_gap": 0.079, "electronic_polarisability_Å3_per_formula_unit": 25.1, "static_permittivity_tensor": [[9.75, 0, 0.26], [0, 9.28, 0], [0.26, 0, 9.2]], "electronic_permittivity_tensor": [[3.22, 0, -0.03], [0, 3.21, 0], [-0.03, 0, 3.09]], "born_charges_e": [{"site": "Nb1", "mean": 6.15, "tensor": [[6.39, 0.08, 0.32], [0.41, 5.94, 0.04], [0.13, -0.09, 6.13]]}, {"site": "Nb2", "mean": 6.6, "tensor": [[6.53, 0.22, -0.21], [-0.04, 6.84, 0.11], [-0.4, 0.05, 6.43]]}, {"site": "Si1", "mean": 4.47, "tensor": [[4.35, 0.01, -0.63], [0.21, 4.83, -0.14], [-1.35, -0.06, 4.24]]}, {"site": "Si2", "mean": 4.56, "tensor": [[4.91, 0.27, 0.08], [0.68, 4.5, -0.45], [0.7, -1.31, 4.26]]}, {"site": "S", "mean": 4.56, "tensor": [[4.93, -0.05, 0.29], [0.08, 4.68, -0.1], [0.9, -1.1, 4.07]]}, {"site": "O1", "mean": -2.3, "tensor": [[-3.05, 1.37, 1.19], [1.37, -2.05, -0.68], [1.59, -0.89, -1.82]]}, {"site": "O2", "mean": -2.15, "tensor": [[-1.11, -0.16, 0.24], [-0.09, -2.68, 1.49], [0.26, 1.5, -2.67]]}, {"site": "O3", "mean": -1.89, "tensor": [[-2.06, 0.74, -1.44], [0.63, -1.31, 0.74], [-1.21, 0.6, -2.31]]}, {"site": "O4", "mean": -2.3, "tensor": [[-2.36, -0.88, -1.39], [-1.03, -1.86, -0.97], [-1.35, -0.72, -2.7]]}, {"site": "O5", "mean": -2.27, "tensor": [[-1.19, 0.09, 0.11], [0.09, -2.96, -1.64], [0.16, -1.52, -2.64]]}, {"site": "O6", "mean": -2.45, "tensor": [[-3.11, -1.49, 1.09], [-1.58, -2.39, 0.87], [1.38, 0.96, -1.85]]}, {"site": "O7", "mean": -2.3, "tensor": [[-2.57, -0.86, 1.38], [-0.85, -1.67, 0.95], [1.16, 0.98, -2.65]]}, {"site": "O8", "mean": -2.46, "tensor": [[-1.31, 0.64, 0.22], [0.64, -4.17, -1.43], [0.16, -1.74, -1.9]]}, {"site": "O9", "mean": -2.41, "tensor": [[-3.98, 0.85, -1.31], [0.66, -1.39, 0.32], [-1.55, 0.56, -1.85]]}, {"site": "O10", "mean": -2.13, "tensor": [[-3.55, 1.17, -1.03], [1.14, -1.39, 0.45], [-1.42, 0.72, -1.45]]}, {"site": "O11", "mean": -2.0, "tensor": [[-0.98, 0.27, 0.05], [0.4, -3.72, -0.91], [0.03, -1.3, -1.29]]}, {"site": "O12", "mean": -1.68, "tensor": [[-1.84, -0.48, 1.05], [-0.51, -1.21, 0.61], [0.8, 0.6, -2.0]]}], "infrared_active_frequencies_cm-1": [47, 48, 58, 94, 107, 121, 126, 131, 134, 135, 140, 141, 152, 158, 158, 167, 168, 173, 176, 186, 197, 207, 210, 214, 224, 231, 247, 255, 259, 268, 275, 280, 285, 289, 290, 293, 294, 309, 310, 319, 334, 342, 345, 353, 358, 364, 383, 384, 394, 404, 411, 421, 430, 440, 444, 448, 454, 516, 539, 542, 564, 573, 574, 580, 586, 591, 596, 603, 607, 613, 617, 637, 650, 659, 669, 873, 879, 886, 890, 894, 900, 900, 912, 946, 987, 995, 1024, 1032, 1036, 1051, 1056, 1078, 1086, 1107, 1143, 1164, 1214, 1224, 1253], "permittivity_that_each_adds": [0.01, 0.05, 0.0, 0.0, 0.0, 0.05, 0.02, 0.0, 0.0, 0.07, 0.03, 0.01, 0.01, 0.01, 0.02, 0.02, 0.03, 0.03, 0.0, 0.02, 0.16, 0.04, 0.12, 0.0, 0.29, 0.07, 0.01, 0.6, 0.01, 0.0, 0.09, 0.18, 0.19, 0.09, 0.03, 0.02, 0.17, 0.39, 0.04, 0.11, 0.0, 0.59, 0.52, 0.11, 0.23, 0.07, 0.02, 0.03, 0.05, 0.01, 0.01, 0.0, 0.0, 0.01, 0.0, 0.0, 0.0, 0.0, 0.0, 0.01, 0.02, 0.0, 0.0, 0.0, 0.01, 0.05, 0.0, 0.0, 0.0, 0.01, 0.0, 0.01, 0.0, 0.01, 0.0, 0.2, 0.1, 0.27, 0.08, 0.07, 0.15, 0.21, 0.01, 0.03, 0.01, 0.13, 0.01, 0.01, 0.0, 0.07, 0.0, 0.02, 0.0, 0.01, 0.02, 0.03, 0.0, 0.03, 0.01], "other_optical_frequencies_cm-1": [], "highest_polar_longitudinal_frequency_cm-1": 1268}, "ground_state": {"method": "r²SCAN", "program": "dft", "energy_above_hull_meV_per_atom": 0, "magnetic_order": "none"}, "notes_on_the_results": {"notes": ["Of the 6.24 that the ions add to the mean permittivity, 0.60 comes from the vibration at 255 cm⁻¹ (kinetic energy 72% O and 23% Nb), 0.59 from that at 342 cm⁻¹ (80% O and 17% Nb) and 0.52 from that at 345 cm⁻¹ (82% O and 15% Nb). The lowest vibration that adds 0.1 or more is at 197 cm⁻¹ (71% O, 16% Nb and 12% S), and adds 0.16. The polar vibrations' mean frequency, weighted by what each adds and taken over inverse squares, is 295 cm⁻¹. That leaves out those under 121 cm⁻¹, which together add only 0.06.", "The lowest optical vibration's kinetic energy is 96% O, and the highest one's 62% O and 33% S."]}, "run_times": {"this_property": ["r²SCAN DFPT Γ-point phonons, permittivity and Born charges with their ground state (34 atoms, 3×3×3 k-mesh, further k-points of its own for the field's response): 2.9 min on 16 vCPUs (Intel Xeon)."]}}